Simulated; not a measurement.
{"formula": "Y3Pt4Si4", "space_group": "Immm", "property": "optical response and colour of a metal", "method": {"name": "r²SCAN", "program": "dft", "known_error": "In our tests on 21 metals, its reflectance near 633 nm missed the measured one by 4 percentage points in the median, but by 19 to 28 in copper, TiN and AuAl₂, and in an earlier test by 38 in VN."}, "notes": ["The spectrum is that of independent particles, without local fields or spin–orbit coupling. The free electrons' damping isn't calculated, but taken as 0.1 eV. The transitions between bands are smeared by 0.1 eV, and their lifetimes, which would smooth peaks and dips, are left out.", "A reflectance is a flat surface's at normal incidence, and the colour is that of its mirror reflection in daylight. They and ε are means over polarisations. The film is free-standing and has that mean ε, and the sunlight is AM1.5G. The sphere is far smaller than the wavelength, and a value for a range is a mean over photon energy. The dip is the lowest clear local minimum from 390 to 750 nm, and its place is only rough.", "The lowest plasmon is taken as the first energy at which ε₁ rises through zero with an ε₂ under 2, or under 5 if that zero is sharp. The strongest peak of energy loss can lie far higher. Over 8 eV ε₁ often grazes zero, so the plasmon can be many eV wide, and another zero could have counted. Its energy hasn't been tested against measurement."], "structure": {"cell": {"a": 4.043, "b": 4.138, "c": 24.4}, "sites": [["Y", "2a", 0, 0, 0], ["Y", "4j", 0.5, 0, 0.3549], ["Pt", "4i", 0, 0, 0.2463], ["Pt", "4j", 0.5, 0, 0.0961], ["Si", "4i", 0, 0, 0.4516], ["Si", "4j", 0.5, 0, 0.1926]], "relaxed_in": "r²SCAN", "starting_structure": "a calculated one from the Alexandria database"}, "values": {"unscreened_plasma_energy_of_free_electrons_eV": 3.84, "least_unscreened_plasma_energy_over_polarisations_eV": 3.36, "polarisation_of_plasmon_and_onset": "along a", "lowest_plasmon_eV": 16.21, "interband_onset_eV": null, "reflectance_percent": {"450 nm": 28, "550 nm": 43, "633 nm": 45, "650 nm": 46}, "permittivity_at_633_nm": {"ε1": -1.2, "ε2": 10}, "dip_in_reflectance": {"wavelength_nm": 440, "reflectance_percent": 28}, "interband_ε2": {"0.5 eV": 70, "0.75 eV": 48, "1 eV": 26, "1.25 eV": 15, "1.5 eV": 13, "2 eV": 10, "3 eV": 7.0, "5 eV": 8.7}, "plasmonic_quality_−ε1/ε2_at_633_nm": 0.12, "colour_CIELAB": {"L*": 71, "a*": -2, "b*": 16, "C*": 16}, "sunlight_absorbed_by_an_opaque_piece_percent": 46, "daylight_through_a_10_nm_film_percent": 43, "width_of_hyperbolic_range_eV": 0.0, "absorption_of_a_small_sphere_in_water_um2_per_um3": {"400 to 700 nm": 22, "700 to 1350 nm": 8.7}, "mean_interband_ε2_from_800_to_2500_nm": 31}, "ground_state": {"method": "r²SCAN", "program": "dft", "energy_above_hull_meV_per_atom": 14, "magnetic_order": "none"}, "notes_on_the_results": {"notes": ["The free electrons' plasma energy is 3.84 eV (4.2 along a, 3.9 along b and 3.4 along c). The plasmon is given for light polarised along a, where the crystal conducts best. That polarisation's ε₁ first rises through zero at 1.84 eV, but with an ε₂ of 7.8 that is too damped to count as a plasmon. The lowest zero that is sharp, or has little loss, is the plasmon at 16.21 eV.", "Up to 8 eV, the mean ε₂ of the transitions between bands has a local peak of 11 at 4.0 eV. For light polarised along a, the ε₂ of the transitions between bands is already over 1 at 0.3 eV, the lowest energy that is looked at, so no onset is given. A clear window, in which it stays under 1 just above the plasmon, is looked for only where the plasmon lies under 5 eV.", "At 633 nm, by axis, ε is 1.7 + 8.3i along a, −0.38 + 11i along b and −5.0 + 12i along c. Depending on the polarisation, it reflects 36% along a, 45% along b and 55% along c, a contrast of 20 points by the unrounded values.", "Between 0.5 and 5 eV, a small sphere of it in water absorbs with its most prominent peak at 2.54 eV, where its cross-section for each volume is 28 μm² per μm³ and ε is −1.2 + 6.2i for the polarisation that absorbs most. By 5 eV that cross-section has risen further, to 48. The sphere's plasmon needs ε₁ near −3.5 and a small ε₂.", "From 6.82 eV to 7.89 eV, ε₁ is negative for one polarisation and positive for another, and that is the widest of several such stretches. But to count as hyperbolic it has to be larger in size than ε₂ in both, and no such range is 0.05 eV wide. Within that stretch it comes nearest at 7.00 eV, where ε is 0.49 + 5.8i along a, −1.4 + 6.1i along b and −1.3 + 5.9i along c."]}, "run_times": {"this_property": ["r²SCAN single point with independent-particle optics (11 atoms, 288 k-points, 160 bands, k·p interpolation between the k-points): 2.7 min on 4 vCPUs (AMD EPYC)."]}}